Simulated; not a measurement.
{"formula": "NbSeS", "space_group": "P-3m1", "property": "magnetic ground state among collinear orders", "method": {"name": "r²SCAN+rVV10", "program": "dft", "known_error": "On metals with no moment on V to Ni or in an f shell in our tests, it told rightly whether a magnet has a net moment or is an antiferromagnet in 4 of 7, gave moments to 7 of 18 that have no magnetic order, and made weak magnets' moments several times too large. Its competing phases and elements may have used any of our builds. Put on one zero, their energies agreed within 0.13 meV per atom in nine of ten, but about one magnetic run in fifty ended in another state."}, "notes": ["The moments are spins alone, and a site's is that within a sphere whose radius is about 0.4 of its atom's shortest bond.", "r²SCAN+rVV10 can give a metal moments that are too large, or that the real one lacks, and can choose the wrong order."], "caution": "Some of these results are doubtful; see the notes after them.", "values": {"magnetic_order": "ferromagnetic", "kind_of_order_is_decided_in_this_method": false, "net_moment_μB_per_formula_unit": 0.83, "magnetisation_T": 0.15, "site_moments_μB": {"Nb": 0.45, "S": 0.03}, "spin_polarisation_at_fermi_level_percent": -65, "list_of_orders": [{"order": "parallel spins", "energy_meV_per_magnetic_atom": 0}, {"order": "spins opposed in none of the Nb–Nb pairs at 5.90 Å and all at 6.62 Å", "energy_meV_per_magnetic_atom": 1.1}, {"order": "spins opposed in 1/7 of the Nb–Nb pairs at 5.90 Å and none at 6.62 Å", "energy_meV_per_magnetic_atom": 3.4}, {"order": "spins opposed in 1/7 of the Nb–Nb pairs at 5.90 Å and all at 6.62 Å", "energy_meV_per_magnetic_atom": 3.8}]}, "structure": {"cell": {"a": 3.409, "c": 12.511}, "sites": [["Nb", "2c", 0, 0, 0.2354], ["Se", "2d", "1/3", "2/3", 0.3727], ["S", "2d", "1/3", "2/3", 0.1153]], "relaxed_in": "r²SCAN+rVV10", "starting_structure": "a calculated one from the Materials Project"}, "ground_state": {"method": "r²SCAN+rVV10", "program": "dft", "energy_above_hull_meV_per_atom": 11}, "notes_on_the_results": {"notes": ["By their coarse meshes of k-points, the list's energies can be several meV off.", "The polarisation is averaged over about 0.1 eV, and is negative since it favours the minority spin.", "The magnetic order is undecided, since the lowest states are too close to rank with confidence. One of them has opposed spins and no net moment, and the values are for another.", "This is the lowest state found from 11 collinear starts. The list's distances and energies, per Nb, are from rougher runs with fewer k-points, on the structure relaxed from parallel spins. With the two compared states relaxed and with the full k-points, the best other state lies 1.3 meV per Nb higher. The list leaves out further states, from +5.6 up.", "It isn't a half-metal: the minority spin has a gap of 0.24 eV, but the Fermi level lies 0.15 eV above it."]}}